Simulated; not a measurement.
{"formula": "RbLiMg(BH4)4", "space_group": "Aea2", "property": "electric field gradients and quadrupole couplings", "method": {"name": "r²SCAN", "program": "dft", "known_error": "In our tests on 74 crystals, 83 quadrupole couplings of various elements lay typically 10% from the measured ones, and within 25% four times in five, though small ones can be far off."}, "notes": ["The gradients are for atoms at rest. Vzz is the tensor's principal value of largest size. A coupling is the size of eQVzz/h, for the isotope's tabulated quadrupole moment Q (Stone, IAEA, INDC(NDS)-0833, 2021). A site's number counts its element's sites in the structure's order.", "Our tests had no ²H.", "The remaining notes are on the crystal's structure and ground state.", "The gap in r²SCAN is typically 20 to 30% too narrow, by our tests."], "values": {"sites": {"Rb": {"Vzz_1e21_V_per_m2": 1.39, "asymmetry": 0.4, "isotope": "87Rb", "quadrupole_coupling_size_MHz": 4.48, "highest_NQR_line_MHz": 2.3}, "Li": {"Vzz_1e21_V_per_m2": -0.062, "asymmetry": 0.58, "isotope": "7Li", "quadrupole_coupling_size_MHz": 0.06, "highest_NQR_line_MHz": 0.032}, "Mg": {"Vzz_1e21_V_per_m2": 0.71, "asymmetry": 0.74, "isotope": "25Mg", "quadrupole_coupling_size_MHz": 3.42, "highest_NQR_line_MHz": 0.945}, "B1": {"Vzz_1e21_V_per_m2": -0.64, "asymmetry": 0.48, "Vzz_axis": "at 16° to the line to its nearest atom, an H", "isotope": "11B", "quadrupole_coupling_size_MHz": 0.632, "highest_NQR_line_MHz": 0.328}, "B2": {"Vzz_1e21_V_per_m2": -0.44, "asymmetry": 0.34, "Vzz_axis": "at 30° to the line to its nearest atom, an H", "isotope": "11B", "quadrupole_coupling_size_MHz": 0.428, "highest_NQR_line_MHz": 0.218}, "H1": {"Vzz_1e21_V_per_m2": 1.64, "asymmetry": 0.31, "isotope": "2H", "quadrupole_coupling_size_MHz": 0.113, "highest_NQR_line_MHz": 0.094}, "H2": {"Vzz_1e21_V_per_m2": 1.81, "asymmetry": 0.16, "isotope": "2H", "quadrupole_coupling_size_MHz": 0.125, "highest_NQR_line_MHz": 0.099}, "H3": {"Vzz_1e21_V_per_m2": 1.83, "asymmetry": 0.1, "isotope": "2H", "quadrupole_coupling_size_MHz": 0.126, "highest_NQR_line_MHz": 0.098}, "H4": {"Vzz_1e21_V_per_m2": 1.67, "asymmetry": 0.17, "isotope": "2H", "quadrupole_coupling_size_MHz": 0.115, "highest_NQR_line_MHz": 0.091}, "H5": {"Vzz_1e21_V_per_m2": 1.66, "asymmetry": 0.25, "isotope": "2H", "quadrupole_coupling_size_MHz": 0.115, "highest_NQR_line_MHz": 0.093}, "H6": {"Vzz_1e21_V_per_m2": 1.68, "asymmetry": 0.23, "isotope": "2H", "quadrupole_coupling_size_MHz": 0.116, "highest_NQR_line_MHz": 0.093}, "H7": {"Vzz_1e21_V_per_m2": 1.91, "asymmetry": 0.05, "isotope": "2H", "quadrupole_coupling_size_MHz": 0.132, "highest_NQR_line_MHz": 0.101}, "H8": {"Vzz_1e21_V_per_m2": 1.83, "asymmetry": 0.11, "isotope": "2H", "quadrupole_coupling_size_MHz": 0.126, "highest_NQR_line_MHz": 0.098}}}, "structure": {"cell": {"a": 8.124, "b": 9.374, "c": 12.34}, "sites": [["Rb", "4a", 0, 0, 0.0033], ["Li", "4a", 0, 0, 0.3602], ["Mg", "4a", 0, 0, 0.6449], ["B", "8b", 0.1064, 0.1669, 0.5088], ["B", "8b", 0.2444, 0.4976, 0.2565], ["H", "8b", 0.019, 0.1971, 0.5872], ["H", "8b", 0.0248, 0.1887, 0.4278], ["H", "8b", 0.1369, 0.5679, 0.7292], ["H", "8b", 0.1481, 0.0412, 0.5118], ["H", "8b", 0.2148, 0.4099, 0.1851], ["H", "8b", 0.1309, 0.0822, 0.7714], ["H", "8b", 0.2281, 0.2403, 0.5118], ["H", "8b", 0.2653, 0.4292, 0.3387]], "relaxed_in": "r²SCAN", "starting_structure": "a calculated one from the Materials Project"}, "ground_state": {"method": "r²SCAN", "program": "dft", "energy_above_hull_meV_per_atom": 0, "magnetic_order": "none"}, "notes_on_the_results": {"notes": ["By Löwdin's projections, B1's p orbital along the axis of Vzz holds 1.03 electrons, and the two across it 0.93 each on average; B2's p orbital along the axis of Vzz holds 0.99 electrons, and the two across it 0.95 each on average. These counts move charge from anions to cations, so they compare only between sites with like neighbours, and to about 0.03 electron. In our tests an imbalance of under 0.2 electron followed the gradient poorly."]}, "run_times": {"this_property": ["r²SCAN single point with electric field gradients (46 atoms, 105 k-points): 18 s on 16 vCPUs (Intel Xeon).", "r²SCAN single point (46 atoms, 105 k-points): 16 s on 16 vCPUs (Intel Xeon).", "Together these used 9.1 vCPU-minutes."]}}